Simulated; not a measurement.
{"formula": "Sr4Ta2O9", "space_group": "P-3c1", "property": "elastic stiffness", "method": {"name": "r²SCAN, from the stresses under strains of about 1% with the atoms relaxed, at 0 K", "program": "dft", "known_error": "In our tests of r²SCAN on semiconductors and insulators without moments, the bulk modulus was typically 6% from the measured one (167 crystals), and the shear modulus 4%, mostly too high (57)."}, "notes": ["The constants are the independent ones, in Voigt's notation, with x along a and y in the plane of a and b.", "The first three moduli are a polycrystal's, as Hill's means of Reuss's and Voigt's bounds, and they give the sound speeds and the Debye temperature. The hydrostatic bulk modulus is a single crystal's, in the limit of zero pressure. The minimum conductivity is Cahill's estimate of what vibrations alone would carry in the same solid fully disordered, at high temperature, and isn't the crystal's.", "An elastically stable crystal can still have unstable vibrations.", "The values leave out spin–orbit coupling.", "The remaining notes are on the crystal's structure and ground state.", "In a wide-gap oxide of Ti, V, Nb, Ta, Mo or W, the gap in r²SCAN is typically 0 to 15% below the measured edge of absorption, by our tests."], "values": {"bulk_modulus_GPa": 107, "shear_modulus_GPa": 42.2, "young_modulus_GPa": 112, "poisson_ratio": 0.33, "elastically_stable": true, "elastic_constants_GPa": {"C11": 201, "C12": 112, "C13": 54.1, "C33": 149, "C44": 34.2, "C14": 9.4}, "density_g_per_cm3": 6.21, "hydrostatic_bulk_modulus_GPa": 103, "bulk_modulus_bounds_GPa": [103, 110], "shear_modulus_bounds_GPa": [39.8, 44.7], "universal_anisotropy_index": 0.69, "bulk_over_shear_modulus": 2.53, "young_moduli_along_x_y_z_GPa": [129, 129, 130], "linear_compressibilities_along_x_y_z_per_TPa": [2.33, 2.33, 5.01], "longitudinal_sound_speed_km_per_s": 5.12, "transverse_sound_speed_km_per_s": 2.61, "mean_sound_speed_km_per_s": 2.92, "debye_temperature_K": 351, "minimum_lattice_thermal_conductivity_W_per_m_K": 0.93}, "structure": {"cell": {"a": 5.905, "c": 15.168}, "sites": [["Sr", "4d", "1/3", "2/3", 0.0286], ["Sr", "4d", "1/3", "2/3", 0.3008], ["Ta", "4c", 0, 0, 0.1487], ["O", "6f", 0.2478, 0, 0.25], ["O", "12g", 0.0437, 0.3103, 0.9079]], "relaxed_in": "r²SCAN", "starting_structure": "a calculated one from the Materials Project"}, "ground_state": {"method": "r²SCAN", "program": "dft", "energy_above_hull_meV_per_atom": 42, "magnetic_order": "none"}, "notes_on_the_results": {"notes": ["The remaining notes are on the crystal's structure and ground state.", "The crystal lies 42 meV per atom above another structure of this formula, one from Alexandria in space group P2_1/c."]}, "run_times": {"this_property": ["r²SCAN relaxation in a fixed cell for the elastic constants, 5 runs (30 atoms, 50 k-points): from 14 s (4 steps) to 37 s (6 steps) on 16 vCPUs (AMD EPYC), summing to 2.1 min."]}}